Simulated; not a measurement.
{"formula": "Li4DyTm3S8", "space_group": "R-3m", "property": "refractive index and optical absorption", "method": {"name": "r²SCAN by independent particles, moved to HSE06's gap, without excitons, local fields, phonons or spin–orbit coupling", "program": "our DFT code", "known_error": "We have no test with 4f electrons held in the core, and in our tests on 54 other crystals with direct gaps over 1.2 eV, it missed the refractive index measured below the gap by 3% on average."}, "notes": ["The 4f electrons of Dy and Tm are held in the core, so every transition from or to them is missing, and the real crystal can absorb light below these onsets.", "The onsets share the error of HSE06's gap. In our tests on six semiconductors with 4f electrons in the core, HSE06's gap was narrower than the measured one, mostly an edge of absorption, by 0.35 eV on average and by up to 0.6.", "The remaining notes are on the crystal's structure and ground state.", "Dy and Tm are calculated as trivalent, with their 4f electrons held in the core, so those moments and levels are left out. Their PAW files are pslibrary's, regenerated with an added f projector that was set by agreement with VASP.", "Tm's empty 4f level may really lie below the conduction band, and narrow the gap.", "The gap in r²SCAN is usually too narrow, unless a real 4f level lies inside it."], "structure": {"cell": {"a": 7.72, "c": 18.462}, "sites": [["Li", "3a", 0, 0, 0], ["Li", "9e", 0.5, 0, 0], ["Dy", "3b", 0, 0, 0.5], ["Tm", "9d", 0.5, 0, 0.5], ["S", "6c", 0, 0, 0.2488], ["S", "18h", 0.1651, 0.8349, 0.0841]], "relaxed_in": "r²SCAN", "starting_structure": "a calculated one from the Alexandria database"}, "values": {"refractive_index_at_long_wavelengths": 2.32, "electronic_permittivity": 5.38, "refractive_index_at_589_nm": 2.43, "refractive_index_at_589_nm_by_polarisation": {"across c": 2.47, "along c": 2.35}, "birefringence_at_long_wavelengths": 0.095, "birefringence_at_589_nm": 0.117, "abbe_number": 16, "onset_of_direct_absorption_at_1_per_μm_eV": 3.97, "onset_above_band_gap_eV": 1.05, "onset_of_direct_absorption_at_10_per_μm_eV": 4.03, "direct_absorption_at_589_nm_per_μm": 0, "efficiency_of_an_ideal_solar_cell_0.5_μm_thick_by_direct_absorption_percent": 0.1}, "ground_state": {"method": "r²SCAN", "program": "our DFT code", "energy_above_hull_meV_per_atom": 1, "magnetic_order_without_4f_moments": "none"}, "notes_on_the_results": {"notes": ["Every transition is moved up by 0.51 eV, which makes the least direct gap 2.94 eV, as in HSE06. That is also its band gap, to within 0.02 eV. The calculated cell is nearly 4 copies of a smaller one, whose bands it folds together, so the least direct gap here may be an indirect gap of that smaller cell.", "The transition across r²SCAN's least direct gap, at Γ in this cell's folded zone, is forbidden or nearly so: its Kane energy 2|p|²/m is under 0.01 eV. The first transition at that point whose mean Kane energy is 1 eV or more lies 1.08 eV higher.", "Direct absorption that is under 1 per μm, but can still matter in a thick piece, begins at the least direct gap of 2.94 eV.", "The polarisations' onsets lie close together: their spread, from where one reaches 1 per μm to where all do, is 0.02 eV.", "Up to 10 eV, the mean ε₂, smoothed by 0.1 eV, has peaks of 9.7 at 4.7 eV and 9.8 at 7.2 eV.", "Sunlight (AM1.5G) offers 2.3 mA/cm² above the band gap of 2.92 eV, of which a film 500 nm thick on a mirror, with no reflection at its front, absorbs 0.1. With only the radiative loss of a perfect absorber with that gap, a film's efficiency would be 0.1%."]}, "run_times": {"this_property": ["Our DFT code, HSE06 single point with band energies (16 atoms, 3×3×3 k-mesh, bands at 3 k-points): 1.9 min on 16 vCPUs (Intel Xeon).", "Our DFT code, r²SCAN single point with independent-particle optics (16 atoms, 4×4×4 k-mesh, 134 bands, k·p interpolation between the k-points): 1.7 min on 4 vCPUs (Intel Xeon).", "Our DFT code, r²SCAN single point with independent-particle optics (16 atoms, 4×4×4 k-mesh, 1 k-point for the optics, 46 empty bands): 21 s on 4 vCPUs (Intel Xeon).", "Together these used 38 vCPU-minutes."]}}